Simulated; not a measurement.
{"formula": "Mg2InTaN4", "space_group": "I-42m", "property": "relaxed structure and formation energy", "method": {"name": "r²SCAN", "program": "dft", "known_error": "On compounds other than oxides and halides in our tests, it missed measured formation enthalpies by 0.06 eV per atom and volumes by 1.6% on average. Its competing phases and elements may have used any of our builds. Put on one zero, their energies agreed within 0.13 meV per atom in nine of ten, but about one magnetic run in fifty ended in another state."}, "notes": ["A learned potential took the relaxation's first steps, and DFT finished it. No distortion of lower symmetry was looked for, except any that an order of spins or orbitals brings, so the crystal may be unstable against one.", "The values with spin–orbit coupling rest on a further run, with no atom moved. All the others leave it out.", "The hull is built from a list of measured and predicted phases of these elements, in the same method. Most of those were relaxed by a learned potential and then loosely by DFT, which in a few left the potential's cell as it was.", "In our tests the cohesive energies of 22 transition metals missed by 0.4 eV per atom on average, and a compound carries its elements' errors in proportion.", "Our list of phases has no other structure of this formula, so none was compared.", "The gap in r²SCAN is typically 20 to 30% too narrow, by our tests."], "values": {"formation_energy_eV_per_atom": -0.951, "energy_above_hull_meV_per_atom": 66, "cohesive_energy_eV_per_atom": 5.07, "band_gap_eV": 2.43, "gap_is_direct": false, "least_direct_gap_eV": 2.95, "density_g_per_cm3": 6.06, "volume_Å3_per_atom": 13.72, "magnetic_order": "none", "formation_energy_with_spin_orbit_eV_per_atom": -0.95, "band_gap_with_spin_orbit_eV": 2.44, "least_direct_gap_with_spin_orbit_eV": 2.87, "dimensions_of_bonding": 3, "is_polar": false, "nearest_neighbours_Å": {"Ta–N": 1.95, "Mg–N": 2.09, "In–N": 2.17}, "neighbours": {"Mg": "4 N at 2.09 Å [MgN₄ tetrahedron]", "In": "4 N at 2.17 Å, 8 Mg at 3.38 Å and 4 Ta at 3.40 Å [InN₄ tetrahedron, angles 107 to 115°]", "Ta": "4 N at 1.95 Å, 8 Mg at 3.38 Å and 4 In at 3.40 Å [TaN₄ tetrahedron]", "N": "1 Ta at 1.95 Å, 2 Mg at 2.09 Å and 1 In at 2.17 Å"}, "shortest_distances_of_other_pairs_Å": {"Mg–Mg": 3.4}, "lowest_mixture_of_other_formulas": [{"formula": "Mg2TaN3", "space_group": "C2/m", "share_of_atoms": 0.75, "formation_energy_eV_per_atom": -1.323, "structure_is_by_analogy": true}, {"formula": "InN", "space_group": "P6_3mc", "share_of_atoms": 0.25, "formation_energy_eV_per_atom": -0.1, "structure_is_from": "the Materials Project"}], "energy_above_that_mixture_meV_per_atom": 66}, "structure": {"cell": {"a": 4.803, "c": 9.515}, "sites": [["Mg", "4d", 0, 0.5, 0.25], ["In", "2a", 0, 0, 0], ["Ta", "2b", 0, 0, 0.5], ["N", "8i", 0.2306, 0.2306, 0.3781]], "relaxed_in": "r²SCAN", "before_relaxation": {"source": "a calculated one from the Alexandria database", "space_group": "I-42m", "cell": {"a": 4.842, "c": 9.604}, "sites": [["Mg", "4d", 0, 0.5, 0.25], ["In", "2a", 0, 0, 0], ["Ta", "2b", 0, 0, 0.5], ["N", "8i", 0.2302, 0.2302, 0.3779]]}}, "notes_on_the_results": {"notes": ["Through its 4 N, Mg shares corners with 4 Mg (Mg–N–Mg 108°), 4 In and 4 Ta. Through its 4 N, In shares corners with 8 Mg and 4 Ta. Through its 4 N, Ta shares corners with 8 Mg and 4 In.", "The formation energy is relative to hcp Mg, tetragonal In, bcc Ta and N₂ molecules.", "No moments survive from a start with parallel spins.", "The band gap is indirect, from the zone-boundary point k = (0.5, 0.5, 0) to a point near k = (0, 0, 0.11). The least direct gap lies at a point near k = (0, 0, 0.56). Here k is in the reciprocal axes of the conventional cell."]}, "run_times": {"relaxation_and_ground_state": ["The learned potential PET-MAD, first guess at the structure, which DFT may not use (8 atoms): 15 s on 4 vCPUs (Intel Xeon).", "r²SCAN single point, 3 runs (8 atoms): from 6 s (75 k-points) to 8 s (400 k-points) on 4 vCPUs (AMD EPYC), summing to 22 s.", "r²SCAN relaxation (8 atoms, 75 k-points, 5 steps): 9 s on 4 vCPUs (AMD EPYC).", "r²SCAN single point with band energies, 3 runs (8 atoms, 75 k-points): from 5 s (bands at 13 k-points) to 9 s (bands at 61 k-points) on 4 vCPUs (AMD EPYC), summing to 19 s.", "r²SCAN+SOC single point with band energies (8 atoms, 75 k-points, bands at 12 k-points): 12 s on 4 vCPUs (AMD EPYC).", "Together these used 5.1 vCPU-minutes."]}}